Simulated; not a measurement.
{"film": "amorphous Ga₂O₃", "defect": "one added Cl", "series": "Added Cl atoms in amorphous Ga₂O₃, from site to site", "method": "Plane-wave PAW DFT in our DFT code, at the one k-point (¼, ¼, ¼) and at the film's own fixed lattice. r²SCAN found the structures, with the middle of a smooth cutoff at 330 eV in the searches and then at 540 eV. HSE06, DD-PBE0 and HISS are single points at those structures, at 510 eV. DD-PBE0 has 1/ε∞ = 0.307 of exact exchange, by the film's calculated ε∞, and HISS is a double range-separated hybrid. An even number of electrons was relaxed without spin, and then tested for a lower magnetic state in r²SCAN, but not in the hybrids. \"HSE06, relaxed\" is no single point, but has each structure converged again in HSE06. At each charge DFT relaxed starting structures about the site. Where a first round of those gave a form of the wanted sort, with an even number of electrons, a learned potential proposed more. The lowest form of that sort was taken, which needn't be the lowest in the cell. Where hops were searched, it then settled, step by step, into any lower minimum that it reaches with its charge kept, either over less than 0.2 eV or, if that minimum is no hop away, by a way no higher than its lowest hop. The film wasn't annealed about it. Only the ion Cl⁻ was searched, between the film's atoms or in the place of an O that it pushes out. The first starts lay within about 3.5 Å of the chosen O, and were followed wherever they relaxed to. A formation energy has the Fermi level at the same method's conduction edge, counts Cl from ½Cl₂ at rest, and has Kumagai and Oba's correction for a charge's images. The edges are from a 2×2×2 mesh through Γ. Electrons that spread over more than a quarter of the atoms are the band's, and give no value. Atoms' charges and spins, lengths and harmonic wavenumbers are r²SCAN's, the last with all but the defect's own atoms held. A free energy adds the ideal gases, those atoms' modes and an O₂'s spin states, less the chosen O's three modes for each O of the film that those atoms include or replace, and no other change in the film's vibrations or edges. To see whether the glass itself had relaxed, each of r²SCAN's forms was undone and relaxed, which can miss a gain. A form one hop away wasn't, and may include one. It's the end of a hop that was recorded, and others may end lower. In, Ga and Zn count as bonded to O, F or N within 2.65, 2.35 and 2.5 Å, and to Cl within 0.35 more. Two anions are bonded within 2.1 Å, or 2.3 with Cl. A metal's count of O leaves out an added O₂. Its bond to O is broken or made if it passes that length by 0.15 Å on both sides. Coordinates are in Å from the middle of the defect's anions, or from the O that has most of a lone hole, as are a form's distances to the chosen site and to other forms. The film's change leaves out any atom that is added or taken out, with its bonds.", "film's_making": "The film is modelled by 8 cubic, periodic and stoichiometric cells of 180 atoms, with no surface and no hydrogen of their own. A learned potential cooled each from a melt, at 10 K/ps from 1,900 to 700 K, at no pressure. r²SCAN relaxed the cells to zero pressure, though a cube keeps a shear stress of about 1 GPa, and aged them: it put a vacancy (neutral, and +2) or a proton at each O, or a hydride beside each metal atom, relaxed, undid that and relaxed again, and kept any form that was over 0.04 eV lower with no O–O or metal–metal bond. A wider search can still find lower ones. A sputtered or ALD film isn't made so, and its structure may differ.", "known_errors": "At 30 sites of ten such defects in three compositions, r²SCAN's search was repeated with up to twice the starts and other random shakes. Of their 55 forms, 51 kept their energy within 0.05 eV. The other four differed by 0.3 to 0.5 eV (20 to 35% of r²SCAN's mean gap), two each way, so a search can miss a lower form. In cells four times as large, relaxed again in r²SCAN at the lower cutoff and with no new search, 55 formation energies moved by 0.13 eV, and 39 levels by 0.12 (root mean squares; both about 9% of that gap). Those of charged added O, of two holes and of two trapped electrons moved by up to 0.5. At the same structures, 16 r²SCAN levels differed in VASP by 0.04 eV, and 47 formation energies by 0.08 (root mean squares; 3 and 6% of that gap).", "lab_check": "No energy or level of this defect in an amorphous film was compared with a measurement, so those and their trends with composition are unchecked. In crystals, the enthalpies of making ZnCl₂, GaCl₃ and InCl₃ from their metals' oxides and Cl₂, with O₂ given off, were compared with measured ones, at 298 K and with r²SCAN's harmonic modes. HSE06's were 0.06 eV off for each Cl (a root mean square; 25% of these small enthalpies), within our bar of 0.2 eV, r²SCAN's 28%, DD-PBE0's 24% and HISS's 9%. HSE06's changes between metals were off by 12% of the measured changes, within our bar of 50%. None has dispersion, which would lower these open crystals, so errors may cancel there. HSE06's gap of amorphous InGaZnO₄ is 21% under measured ones, and DD-PBE0's and HISS's are 8 to 9% over.", "cell": {"atoms": "Ga72 O108", "side_Å": 12.96, "film's_density_g/cm³": 5.26}, "site": "cell 8, site 156, an O that was chosen at random, apart from its cell's others", "cell's_gap_eV": {"r²SCAN": 2.52, "HSE06": 3.67, "DD-PBE0": 4.97, "HISS": 4.71, "HSE06, relaxed": 3.71}, "calculated_static_permittivity_in_the_correction": 11.1, "charges": [{"charge": "−1", "starting_structures": "45", "it_is": "a chloride ion", "its_anions": [{"atom": "Cl", "its_metals_(and_how_many_O_each_has)": "Ga at 2.38 Å (4 O), Ga at 2.54 Å (5 O)", "Bader_charge_e": -0.66}], "from_the_chosen_site_Å": 6.7, "film's_change": {"furthest_move": "O by 0.83 Å", "move_over_0.5_Å": "2 O and 1 Ga", "bonds_made": "1 Ga–O"}, "atoms_within_3.5_Å_xyz": "Cl 0.00 0.00 0.00; Ga 0.28 1.22 -2.03; Ga -2.45 -0.66 0.14; Ga -1.07 0.74 2.37; O 2.07 0.72 -1.67; O -2.48 1.06 1.01; O -1.65 -2.30 -0.56; O 1.25 -2.25 -1.75; O 0.71 0.31 3.02; O -1.85 -1.03 2.31; O -0.28 2.85 -1.28; O -0.16 2.44 2.09; Ga -0.56 -2.42 -2.05; O -0.61 0.10 -3.20; O 0.66 -2.44 2.14; O -2.86 0.09 -1.67; Ga -0.24 3.31 0.48", "its_own_atoms'_wavenumbers_cm⁻¹": [268, 203, 175], "formation_energy_eV": {"r²SCAN": -1.43, "HSE06": -1.33, "DD-PBE0": -1.92, "HISS": -1.78, "HSE06, relaxed": -1.35}, "of_which_the_images'_correction_in_r²SCAN_eV": 0.13, "to_add_for_a_free_energy_eV": {"against": "1 bar of Cl₂", "100 °C": 0.35}}], "note_on_the_runs": "A run of rough relaxations has up to four, with the time of all and the steps of the longest.", "run_times": ["rough r²SCAN relaxations of a search, in our DFT code, 13 runs (180 to 181 atoms): 96 to 1,561 s each on 4 vCPUs (AMD EPYC, Intel Xeon).", "relaxations with a learned potential, and not DFT (181 atoms): 5 s on one shared H100.", "r²SCAN relaxation and single point, in our DFT code, 2 runs (180 to 181 atoms): 269 to 373 s each on 8 vCPUs (AMD EPYC, Intel Xeon).", "single points in HSE06, DD-PBE0, HISS, with the search for lower states, in our DFT code (181 atoms): 43 s on one H100.", "HSE06 relaxation and single point, in our DFT code (181 atoms): 21 s on one H100.", "r²SCAN force constants by finite differences, in our DFT code, 2 runs (180 to 181 atoms): 308 to 327 s each on 8 vCPUs (AMD EPYC, Intel Xeon).", "the molecule Cl₂ in each method, with its modes, in our DFT code (2 atoms): 120 s on 8 vCPUs (AMD EPYC).", "rough r²SCAN relaxations of a search, in our DFT code (180 atoms): 46 s on 8 vCPUs (AMD EPYC).", "single points in HSE06, DD-PBE0, HISS, with the search for lower states, in our DFT code (180 atoms): 50 s on one H200.", "HSE06 relaxation and single point, in our DFT code (180 atoms): 30 s on one H200.", "single points in r²SCAN, HSE06, DD-PBE0, HISS, with the search for lower states, in our DFT code (180 atoms): 123 s on one H200.", "single points in HSE06, with the search for lower states, in our DFT code (180 atoms): 40 s on one H200."]}